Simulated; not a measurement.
{"formula": "MgHg3Te4", "space_group": "P-43m", "property": "point defect", "of": {"defect": "Hg on Mg's site"}, "method": {"name": "HSE06 supercell at one k-point, with the atoms held where r²SCAN+rVV10 left them after a search in PBEsol, and corrected for its size", "program": "VASP 6.6.1, with our DFT code for the band gap and the permittivities, and pydefect 0.10.1 for the correction", "known_error": "This sort of defect wasn't checked systematically, but donors' levels deeper than 0.1 eV were 0.3 eV from measured ones on average, and anion vacancies' 0.5 eV."}, "notes": ["Charges from +2 to −2 were calculated, in a supercell of 48 atoms whose images lie 11.3 Å apart. There, at one mean-value k-point, away from Γ, VASP relaxed 16 defect structures with PBEsol, and then, with r²SCAN+rVV10, the best at each charge that the defect held. A relaxation stops, often at its first step in the second functional, once it is predicted to gain under 4 meV more in the first or 8 meV in the second, and that gain is counted. One that runs out of steps may have up to 50 meV left. The size correction (after Kumagai and Oba) uses a static permittivity of 16.8, from our DFT code's perturbation theory with r²SCAN. That functional gives this crystal a direct gap of only 0.40 eV, so the permittivity is a rough one, from a coarse k-mesh that avoids the points of high symmetry.", "An electron that might trap itself beside it wasn't sought. Only the nearest neighbours are listed, so longer bonds may be left out.", "The remaining notes are on the crystal's structure and ground state.", "The ground state's two gaps alone don't show whether spin–orbit coupling has inverted the bands.", "With spin–orbit coupling a gap in r²SCAN+rVV10 is usually too narrow, unless the bands are inverted, so it needn't be nearer the real one than the gap without."], "caution": "Some of these results are doubtful; see the notes after them.", "structure": {"cell": {"a": 6.504}, "sites": [["Mg", "1a", 0, 0, 0], ["Hg", "3c", 0, 0.5, 0.5], ["Te", "4e", 0.2473, 0.2473, 0.2473]], "relaxed_in": "r²SCAN+rVV10", "starting_structure": "a calculated one, made by putting other elements into a structure from the Materials Project or the Crystallography Open Database and relaxing it with the learned potential PET-OMat"}, "values": {"host_band_gap_eV": 0.77, "stable_charges": [0], "transition_levels": []}, "ground_state": {"method": "r²SCAN+rVV10", "program": "our DFT code", "energy_above_hull_meV_per_atom": 13, "magnetic_order": "none"}, "notes_on_the_results": {"notes": ["VASP then ran HSE06 on one of the defect's structures and on the perfect cell, with the atoms held. Those are the states that were stable in r²SCAN or might become so, and the hybrid hasn't tested any other charge. The valence-band top is the perfect cell's highest level, moved by r²SCAN's step from its k-point to the true top, and the gap of 0.8 eV is HSE06's by our DFT code. These values leave out spin–orbit coupling, which narrows the ground state's gap by 0.24 eV.", "The defect is neutral at every Fermi level, with no level found in the gap. No positive state was found to be stable in the gap. No negative state was found to be stable in the gap.", "Counting from the valence-band top, the study from r²SCAN+rVV10's energies, in the same gap, has no level in the gap.", "At a charge of 0, it has 4 Te at 2.83 Å, where Mg had 4 Te at 2.79 Å.", "Another form of this crystal is 1 meV per atom lower, so this one may be unstable to a distortion that this supercell can't hold.", "The remaining notes are on the crystal's structure and ground state.", "In r²SCAN+rVV10, a gap as narrow as this crystal's is often half the real one, or less."]}, "run_times": {"this_property": ["Our DFT code, r²SCAN single point, 2 runs (8 atoms): 5 s (32 k-points) and 10 s (128 k-points) on 4 vCPUs (Intel Xeon 6975P-C).", "Our DFT code, r²SCAN single point with band energies, 3 runs (8 atoms, 5×5×5 k-mesh): from 7 s (bands at 4 k-points) to 26 s (bands at 36 k-points) on 4 vCPUs, summing to 45 s.", "Our DFT code, HSE06 single point with band energies (8 atoms, 54 k-points, bands at 1 k-point): 41 s on 16 vCPUs (AMD EPYC).", "Our DFT code, r²SCAN DFPT permittivity and Born charges with their ground state (8 atoms, 32 k-points): 5.0 min on 4 vCPUs (Intel Xeon 6975P-C).", "Our DFT code, r²SCAN DFPT Γ-point phonons with their ground state (8 atoms, 32 k-points): 13 min on 4 vCPUs (Intel Xeon 6975P-C).", "pydefect, finite-size charge corrections, 13 runs: 2 to 3 s each on 4 vCPUs (AMD EPYC), summing to 31 s.", "Its runs, timed or not, include those on the perfect crystal, and the semilocal search for the defect's structures."]}}